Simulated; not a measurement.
{"title": "Al (second layer) + Si (top layer) → Al (top layer) + Si (second layer), on Si(001)-2×1, strained by +1.5% in its plane", "sort": "direct exchange between the top two layers", "process": "epitaxy on Si from the vapour, or its doping, pretreatment or contamination", "equation": "Al (second layer) + Si (top layer) → Al (top layer) + Si (second layer)", "surface": "Si(001)-2×1, strained by +1.5% in its plane: rows of dimers, eight to a cell. It is clean.", "series": [{"series": "direct exchange between the top two layers, as the dopant changes (crystal: Si; face: (001)-2×1; cover: none; strain: strained by +1.5% in its plane)", "what_changes": "the dopant", "here": "Al"}, {"series": "direct exchange between the top two layers, as the strain changes (dopant: Al; crystal: Si; face: (001)-2×1; cover: none)", "what_changes": "the strain", "here": "strained by +1.5% in its plane"}], "method": {"slab": "The slab has 7 atomic layers, and was built, before its strain, at the bulk's r²SCAN+rVV10 lattice constants. Its lowest two layers are held, as is the underside's ending of H. The top's reconstruction and cover were chosen, and weren't tested against others. For this record DFT relaxed all but the 64 held atoms of the slab's 144 (AlSi₁₁₁H₃₂), in a periodic cell of 15.61 by 15.61 Å at 90° (2.44 nm²) that is 22.5 Å high.", "dft": "Plane-wave PAW DFT in our DFT code, with a cutoff of 510 eV (around which the plane waves fade out), the single k-point (0.25, 0.25), Gaussian smearing of 0.02 eV and a dipole correction. Structures were converged on r²SCAN+rVV10's own forces, to 0.03 eV/Å unless a doubt says otherwise, by our optimiser, in which a learned potential only chooses the next point. Each energy is then a single point with a search for lower electronic states, magnetic ones included. The values in HSE06-D3(BJ), rev-vdW-DF2 and RPBE are such single points on r²SCAN+rVV10's structures, and not those methods' own minima or saddles. RPBE has no dispersion term, so can put a state that dispersion binds, as it does a large adsorbed molecule, far too high.", "search": "Paths were searched with the potential PET-MAD (PET-MAD-S 1.6, learned from r²SCAN without spin), with D3(BJ) added. It relaxed 32 chains of images to 2 given ends, and found 31 paths, repeats included. 7 of the lowest paths were then tried in DFT. The record gives one that runs downhill from the gas if there is one, and otherwise the lowest, preferring those without side reactions. Each saddle has a negative curvature in DFT, and was followed down on both sides. A lower path, or another reaction altogether, may exist.", "zero_point_terms": "They are harmonic, from the vibrations of 7 atoms at and around the reacting bonds, with all the others held. Each is for r²SCAN+rVV10's own states, and needn't suit a method whose value is between others.", "warnings": "The optimiser's points go through the program's interface for dynamics, which can warn of a trajectory's energy whenever the search jumps to an unrelated structure. A real change of electronic state at a given structure shows against its single point, and is then listed as a doubt."}, "known_errors": ["This sort of step hasn't been checked against measurements. Where 17 of our saddles' energies from the gas were set against experiments, mostly for small molecules on silicon and metals, r²SCAN+rVV10 was off by 0.38 eV on average (70% of their mean size), and too low in 16. On the same structures the error was 0.30 eV (55%) in rev-vdW-DF2, 0.28 eV (51%) in RPBE.", "In 94 random steps of this kind, a second search with two to four times the tries found a path more than 0.1 eV lower, or one with no barrier, in 6, where barriers averaged 1.0 eV. Six slower ones hadn't ended, and neither search can find a mechanism that wasn't among its routes.", "On our structures, mostly of non-metals, VASP's single points repeated 133 of r²SCAN+rVV10's barriers to 0.008 eV on average (1% of their mean size), and 159 reaction energies to 0.012 eV (1%). A finer k-mesh moved such values by under 0.01 eV on average (under 1%), and by 0.17 eV at most.", "Energies are electronic ones, extrapolated to no smearing, with no zero-point, thermal or entropy terms and no spin–orbit coupling. They hold for this slab and coverage, and the slab's size wasn't varied for this case."], "doubts": ["Some of these results are doubtful; see the notes after them."], "reacting_bonds": {"site_and_mechanism": "the two bonded atoms swap places directly, with no adatom or vacancy to help"}, "outcome": "Three saddles were found on the path.", "values": [{"quantity": "barrier", "definition": "The energy of saddle 1 less that of the surface before the step. It's the path's largest rise from a minimum to a later saddle.", "eV": {"r²SCAN+rVV10": 1.69, "HSE06-D3(BJ)": 1.84, "rev-vdW-DF2": 1.43, "RPBE": 1.4}, "agreement": "The slab's 3 methods with dispersion span 0.41 eV, or 24% of r²SCAN+rVV10's value.", "zero_point_term_to_add_eV": {"r²SCAN+rVV10": -0.05}}, {"quantity": "reverse barrier", "definition": "The energy of saddle 1 less that of the path's end. It's the largest such rise on the way back from the path's end. In rev-vdW-DF2 and RPBE, another of the path's saddles or minima gives a larger value, which is the one given.", "eV": {"r²SCAN+rVV10": 2.1, "HSE06-D3(BJ)": 2.25, "rev-vdW-DF2": 1.82, "RPBE": 1.78}, "agreement": "The slab's 3 methods with dispersion span 0.43 eV, or 20% of r²SCAN+rVV10's value.", "zero_point_term_to_add_eV": {"r²SCAN+rVV10": -0.06}}, {"quantity": "reaction energy", "definition": "The energy of the path's end less that of the surface before the step. It's negative where the step releases energy. The product is the minimum in which this path ends, and may not be the lowest.", "eV": {"r²SCAN+rVV10": -0.41, "HSE06-D3(BJ)": -0.41, "rev-vdW-DF2": -0.36, "RPBE": -0.36}, "agreement": "The slab's 3 methods with dispersion agree on the sign, and span 0.05 eV, or 12% of r²SCAN+rVV10's value. RPBE, without dispersion, has the same sign as r²SCAN+rVV10.", "zero_point_term_to_add_eV": {"r²SCAN+rVV10": 0.01}}, {"quantity": "reaction energy to the lowest product found", "definition": "The same equation's energy, to the lowest product of a separate search over sites and conformers, which was built by rule and relaxed by DFT. No path to that product was calculated. This case's series take this value. In it Al23 is bonded to Si19, Si7 and Si8; Si7 is bonded to Si11, Si38, Al23 and Si39.", "eV": {"r²SCAN+rVV10": -0.59, "HSE06-D3(BJ)": -0.58, "rev-vdW-DF2": -0.52, "RPBE": -0.51}, "agreement": "The slab's 3 methods with dispersion agree on the sign, and span 0.07 eV, or 12% of r²SCAN+rVV10's value. RPBE, without dispersion, has the same sign as r²SCAN+rVV10."}], "rate_constants": {"about": "log₁₀ of rates in s⁻¹ over one saddle at one site, by harmonic transition-state theory. Each takes its method's energies, and r²SCAN+rVV10's quantum vibrations of the atoms that the zero-point terms cover, with those under 50 cm⁻¹ raised to that. The spread is that of the methods with dispersion. It isn't the whole error, since tunnelling, other paths, anharmonic motion and the other atoms' entropy are left out. None is given where a barrier is too low for the theory, or from a molecule that the method binds by under 3kT. They haven't been checked against measurements, and aren't rates of growth or etching.", "tables": [{"of": "From the surface before the step over saddle 1.", "rates": [{"celsius": 400, "log10_per_second": {"r²SCAN+rVV10": 1.2, "HSE06-D3(BJ)": 0.0, "rev-vdW-DF2": 3.1, "RPBE": 3.4}, "spread_in_decades": 3.1}, {"celsius": 600, "log10_per_second": {"r²SCAN+rVV10": 4.1, "HSE06-D3(BJ)": 3.2, "rev-vdW-DF2": 5.6, "RPBE": 5.8}, "spread_in_decades": 2.4}, {"celsius": 800, "log10_per_second": {"r²SCAN+rVV10": 5.9, "HSE06-D3(BJ)": 5.2, "rev-vdW-DF2": 7.1, "RPBE": 7.3}, "spread_in_decades": 1.9}, {"celsius": 1000, "log10_per_second": {"r²SCAN+rVV10": 7.1, "HSE06-D3(BJ)": 6.5, "rev-vdW-DF2": 8.2, "RPBE": 8.3}, "spread_in_decades": 1.7}]}, {"of": "Backwards from the path's end over saddle 1. In rev-vdW-DF2 another saddle or minimum gives a larger rise, so there the step is probably slower.", "rates": [{"celsius": 400, "log10_per_second": {"r²SCAN+rVV10": -1.6, "HSE06-D3(BJ)": -2.7, "rev-vdW-DF2": 0.8, "RPBE": 1.0}, "spread_in_decades": 3.5}, {"celsius": 600, "log10_per_second": {"r²SCAN+rVV10": 2.0, "HSE06-D3(BJ)": 1.2, "rev-vdW-DF2": 3.8, "RPBE": 4.0}, "spread_in_decades": 2.6}, {"celsius": 800, "log10_per_second": {"r²SCAN+rVV10": 4.3, "HSE06-D3(BJ)": 3.6, "rev-vdW-DF2": 5.7, "RPBE": 5.9}, "spread_in_decades": 2.1}, {"celsius": 1000, "log10_per_second": {"r²SCAN+rVV10": 5.8, "HSE06-D3(BJ)": 5.2, "rev-vdW-DF2": 7.1, "RPBE": 7.2}, "spread_in_decades": 1.9}]}]}, "notes": ["HSE06-D3(BJ)'s values are less sure, since the program warned of the surface before the step, saddle 1, saddle 2, intermediate 2, saddle 3 and the path's end (dispersion reference change, gap may close)."], "states": {"about": "All of these are r²SCAN+rVV10's, unless a key names another method. An atom's number is its place in the cell, and a bonded neighbour is any atom within about 1.3 times the sum of the covalent radii, which at a saddle can be a mere contact. Energies count from the surface before the step, with any arriving gas far away. An imaginary wavenumber is from DFT's curvature along a direction that the optimiser's model gave, so its size is a lower limit. Bader's charges are left out where their basins were doubtful, and on a slab with covalent bonds between like atoms, where their signs can mislead. Löwdin's are on another scale, and are too positive by the electrons that their orbitals miss, as their mean shows. Atoms' moments are Hirshfeld's. A slab's gap and edges are those of the whole thin slab at its k-points, surface states and underside included, so they aren't the material's own. Those points omit Γ, so they can overstate even the slab's gap, and serve only to compare states. The dipole is the whole cell's, and is positive where its positive end is on top.", "in_order": [{"state": "the surface before the step", "is": "a minimum", "energy_eV": 0.0, "bonded_neighbours_Å": {"Al23": "Si11 2.39, Si7 2.43, Si38 2.47, Si39 2.64", "Si11": "Si12 2.33, Si27 2.37, Si39 2.89, Al23 2.39"}, "loewdin_charges_e": {"Al23": 0.13, "Si11": 0.09, "mean of all atoms": 0.04}, "moments_muB": {"cell": 1.0, "Si12": 0.5}, "gap_eV": {"r²SCAN+rVV10": 0.47, "HSE06-D3(BJ)": 0.83}, "band_edges_from_the_vacuum_eV": {"r²SCAN+rVV10": {"highest_filled": -5.23, "lowest_empty": -4.75}, "HSE06-D3(BJ)": {"highest_filled": -5.37, "lowest_empty": -4.54}}, "dipole_e_Å": -0.26}, {"state": "the path's start", "is": "a minimum", "energy_eV": 0.0}, {"state": "saddle 1", "is": "a saddle", "energy_eV": 1.69, "imaginary_wavenumber_per_cm": 126, "bonded_neighbours_Å": {"Al23": "Si11 2.32, Si7 2.34, Si8 3.05", "Si11": "Al23 2.32, Si39 2.45, Si27 2.46, Si38 2.63, Si12 2.88"}, "loewdin_charges_e": {"Al23": 0.36, "Si11": -0.02, "mean of all atoms": 0.04}, "moments_muB": {"cell": 1.0, "Si12": 0.25, "Si8": 0.24}, "gap_eV": {"r²SCAN+rVV10": 0.17, "HSE06-D3(BJ)": 0.39}, "dipole_e_Å": -0.24, "other_bonds_since_the_reactants": "Si11–Si38 formed, and Al23–Si38 parted"}, {"state": "intermediate 1", "is": "a minimum", "energy_eV": 1.08, "other_bonds_since_the_reactants": "Si11–Si38, Si12–Al23 and Al23–Si24 formed, and Si11–Si12 and Al23–Si38 parted"}, {"state": "saddle 2", "is": "a saddle", "energy_eV": 1.38, "imaginary_wavenumber_per_cm": 57, "bonded_neighbours_Å": {"Al23": "Si11 2.47, Si12 2.49, Si7 2.53, Si24 2.77, Si8 2.81", "Si11": "Si39 2.40, Si38 2.42, Si27 2.73, Si7 2.91, Al23 2.47"}, "loewdin_charges_e": {"Al23": 0.37, "Si11": -0.04, "mean of all atoms": 0.04}, "moments_muB": {"cell": 1.0, "Si16": 0.26, "Si12": 0.21, "Si8": 0.16}, "gap_eV": {"r²SCAN+rVV10": 0.23, "HSE06-D3(BJ)": 0.48}, "dipole_e_Å": -0.16, "other_bonds_since_the_reactants": "Si7–Si11, Si8–Al23, Si11–Si38, Si12–Al23 and Al23–Si24 formed, and Si11–Si12, Al23–Si38 and Al23–Si39 parted"}, {"state": "intermediate 2", "is": "a minimum", "energy_eV": -0.39, "bonded_neighbours_Å": {"Al23": "Si11 2.44, Si12 2.46, Si27 2.46", "Si11": "Si7 2.37, Si39 2.38, Si38 2.40, Al23 2.44"}, "loewdin_charges_e": {"Al23": 0.3, "Si11": -0.05, "mean of all atoms": 0.04}, "moments_muB": {"cell": 1.0, "Si16": 0.38}, "gap_eV": {"r²SCAN+rVV10": 0.38, "HSE06-D3(BJ)": 0.68}, "dipole_e_Å": -0.25, "other_bonds_since_the_reactants": "Si7–Si11, Si11–Si38, Si12–Al23 and Al23–Si27 formed, and Si7–Al23, Si11–Si12, Si11–Si27 and Al23–Si38 parted"}, {"state": "saddle 3", "is": "a saddle", "energy_eV": -0.38, "imaginary_wavenumber_per_cm": 79, "bonded_neighbours_Å": {"Al23": "Si11 2.43, Si27 2.45, Si12 2.47", "Si11": "Si7 2.38, Si39 2.38, Si38 2.40, Al23 2.43"}, "loewdin_charges_e": {"Al23": 0.3, "Si11": -0.06, "mean of all atoms": 0.04}, "moments_muB": {"cell": 1.0, "Si15": 0.24, "Si16": 0.19}, "gap_eV": {"r²SCAN+rVV10": 0.35, "HSE06-D3(BJ)": 0.64}, "dipole_e_Å": -0.23, "other_bonds_since_the_reactants": "Si7–Si11, Si11–Si38, Si12–Al23 and Al23–Si27 formed, and Si7–Al23, Si11–Si12, Si11–Si27, Al23–Si38 and Al23–Si39 parted"}, {"state": "the path's end", "is": "a minimum", "energy_eV": -0.41, "bonded_neighbours_Å": {"Al23": "Si27 2.41, Si11 2.41, Si12 2.47", "Si11": "Si7 2.38, Si38 2.39, Si39 2.39, Al23 2.41"}, "loewdin_charges_e": {"Al23": 0.31, "Si11": -0.05, "mean of all atoms": 0.04}, "moments_muB": {"cell": 1.0, "Si12": 0.56}, "gap_eV": {"r²SCAN+rVV10": 0.44, "HSE06-D3(BJ)": 0.81}, "dipole_e_Å": -0.2, "other_bonds_since_the_reactants": "Si7–Si11, Si11–Si38, Si12–Al23 and Al23–Si27 formed, and Si7–Al23, Si11–Si12, Si11–Si27, Al23–Si38 and Al23–Si39 parted"}]}, "structures": {"about": "Positions in Å of the reacting groups and the atoms that hold them, with the vacuum along +z. The slab is periodic in its plane, so two bonded atoms may be printed a cell apart. The minima and saddles are r²SCAN+rVV10's.", "the path's start": "Si7 8.53 3.61 15.27; Si8 10.69 3.85 14.49; Si11 8.66 7.63 14.47; Si12 10.97 7.82 14.80; Al23 7.73 5.50 13.97; Si24 11.69 5.86 13.75; Si27 7.96 9.73 13.63; Si38 5.78 5.80 12.48; Si39 9.76 6.02 12.35", "saddle 1": "Si7 8.82 3.02 15.69; Si8 10.85 3.76 14.62; Si11 7.97 7.10 13.71; Si12 10.61 7.67 14.70; Al23 8.10 5.06 14.82; Si24 11.70 5.80 13.81; Si27 7.85 9.55 13.52; Si38 5.91 5.98 12.51; Si39 9.74 6.04 12.38", "saddle 2": "Si7 8.51 4.05 15.01; Si8 10.77 3.94 14.44; Si11 7.91 6.54 13.62; Si12 11.68 7.66 15.29; Al23 9.60 6.31 15.41; Si24 11.70 5.94 13.64; Si27 7.86 9.28 13.56; Si38 5.86 5.93 12.49; Si39 9.76 5.99 12.20", "saddle 3": "Si7 8.48 3.89 15.12; Si8 10.71 3.94 14.43; Si11 7.89 5.75 13.77; Si12 11.33 7.79 15.29; Al23 8.94 7.76 14.67; Si24 11.61 5.99 13.75; Si27 7.83 9.73 13.73; Si38 5.86 5.84 12.50; Si39 9.73 5.83 12.25", "the path's end": "Si7 8.47 3.84 15.11; Si8 10.69 3.87 14.43; Si11 7.86 5.69 13.75; Si12 11.05 7.80 14.94; Al23 8.60 7.80 14.65; Si24 11.64 5.90 13.70; Si27 7.85 9.91 13.75; Si38 5.84 5.83 12.48; Si39 9.71 5.86 12.25"}, "notes_on_the_results": {"doubts": ["In at least one state a bare dimer is flat, with opposed spins, where the clean face's are buckled. ", "The program warned of the lowest product in HSE06-D3(BJ) (dispersion reference change)."]}, "run_times": ["r²SCAN+rVV10 relaxation in our DFT code, with the learned potential PET-MAD choosing the steps, 6 runs (144 atoms): 357 to 1,165 s each on 16 vCPUs (AMD EPYC, Intel Xeon).", "r²SCAN+rVV10 single point in our DFT code, with a search for lower electronic states, 13 runs (144 atoms): 139 to 596 s each on 16 vCPUs (AMD EPYC).", "search for the step's paths with the learned potential PET-MAD and D3(BJ) (144 atoms): 2,437 s on 16 vCPUs (Intel Xeon).", "r²SCAN+rVV10 search for saddles and their ends in our DFT code, with the learned potential PET-MAD choosing the steps (144 atoms): 19,135 s on 16 vCPUs (AMD EPYC).", "rev-vdW-DF2 single point in our DFT code, with a search for lower electronic states, 2 runs (144 atoms): 157 to 200 s each on 16 vCPUs (AMD EPYC, Intel Xeon).", "RPBE single point in our DFT code, with a search for lower electronic states, 2 runs (144 atoms): 112 to 115 s each on 16 vCPUs (Intel Xeon).", "HSE06-D3(BJ) single point in our DFT code, with a search for lower electronic states, 2 runs (144 atoms): 18 to 19 s each on one H200.", "rev-vdW-DF2 single points on 5 structures in our DFT code, with a search for lower electronic states (144 atoms): 981 s on 16 vCPUs (Intel Xeon).", "RPBE single points on 5 structures in our DFT code, with a search for lower electronic states (144 atoms): 585 s on 16 vCPUs (AMD EPYC).", "HSE06-D3(BJ) single points on 5 structures in our DFT code, with a search for lower electronic states (144 atoms): 101 s on one H200.", "r²SCAN+rVV10 force constants by finite differences in our DFT code, 6 runs (144 atoms): 1,335 to 1,743 s each on 16 vCPUs (AMD EPYC, Intel Xeon)."]}